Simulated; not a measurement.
{"formula": "MgAu14Zn", "space_group": "P4/mmm", "property": "optical response and colour of a metal", "method": {"name": "r²SCAN", "program": "dft", "known_error": "In our tests on 21 metals, its reflectance near 633 nm missed the measured one by 4 percentage points in the median, but by 19 to 28 in copper, TiN and AuAl₂, and in an earlier test by 38 in VN."}, "notes": ["The spectrum is that of independent particles, without local fields or spin–orbit coupling. The free electrons' damping isn't calculated, but taken as 0.1 eV. The transitions between bands are smeared by 0.1 eV, and their lifetimes, which would smooth peaks and dips, are left out.", "A reflectance is a flat surface's at normal incidence, and the colour is that of its mirror reflection in daylight. They and ε are means over polarisations. The film is free-standing and has that mean ε, and the sunlight is AM1.5G. The sphere is far smaller than the wavelength, and a value for a range is a mean over photon energy. The dip is the lowest clear local minimum from 390 to 750 nm, and its place is only rough.", "r²SCAN puts the filled d bands of Au too high, so any transitions from them begin too low, in a true metal by some tenths of an eV.", "The lowest plasmon is taken as the first energy at which ε₁ rises through zero with an ε₂ under 2, or under 5 if that zero is sharp."], "structure": {"cell": {"a": 5.788, "c": 8.236}, "sites": [["Mg", "1a", 0, 0, 0], ["Au", "1b", 0, 0, 0.5], ["Au", "1d", 0.5, 0.5, 0.5], ["Au", "2e", 0, 0.5, 0.5], ["Au", "2f", 0, 0.5, 0], ["Au", "8r", 0.2508, 0.2508, 0.2434], ["Zn", "1c", 0.5, 0.5, 0]], "relaxed_in": "r²SCAN", "starting_structure": "a calculated one from the Alexandria database"}, "values": {"unscreened_plasma_energy_of_free_electrons_eV": 7.45, "least_unscreened_plasma_energy_over_polarisations_eV": 7.24, "polarisation_of_plasmon_and_onset": "none, as they are those of the mean ε", "lowest_plasmon_eV": null, "interband_onset_eV": null, "reflectance_percent": {"450 nm": 43, "550 nm": 70, "633 nm": 87, "650 nm": 88}, "permittivity_at_633_nm": {"ε1": -13, "ε2": 3.8}, "dip_in_reflectance": {"wavelength_nm": 490, "reflectance_percent": 41}, "interband_ε2": {"0.5 eV": 74, "0.75 eV": 28, "1 eV": 13, "1.25 eV": 7.6, "1.5 eV": 5.2, "2 eV": 3.0, "3 eV": 9.1, "5 eV": 4.4}, "plasmonic_quality_−ε1/ε2_at_633_nm": 3.5, "colour_CIELAB": {"L*": 86, "a*": 12, "b*": 24, "C*": 27}, "sunlight_absorbed_by_an_opaque_piece_percent": 21, "daylight_through_a_10_nm_film_percent": 58, "width_of_hyperbolic_range_eV": 0.0, "absorption_of_a_small_sphere_in_water_um2_per_um3": {"400 to 700 nm": 30, "700 to 1350 nm": 1.3}, "mean_interband_ε2_from_800_to_2500_nm": 20}, "ground_state": {"method": "r²SCAN", "program": "dft", "energy_above_hull_meV_per_atom": 11, "magnetic_order": "none"}, "notes_on_the_results": {"notes": ["The free electrons' plasma energy is 7.45 eV (7.6 across c and 7.2 along c). The mean ε₁ first rises through zero at 5.25 eV, but with an ε₂ of 4.3 that is too damped to count as a plasmon. With such a loss a zero counts only if its width is under a fifth of its energy, and this one's width is more than that energy. The mean ε has no plasmon up to 23 eV.", "Up to 8 eV, the mean ε₂ of the transitions between bands has a local peak of 9.1 at 3.0 eV. It is already over 1 at 0.3 eV, the lowest energy that is looked at, so no onset is given.", "Between 0.5 and 5 eV, a small sphere of it in water absorbs with its most prominent peak at 2.32 eV, where its cross-section for each volume is 62 μm² per μm³ and ε is −3.9 + 3.9i for the polarisation that absorbs most. By 5 eV that cross-section has risen further, to 81. The sphere's plasmon needs ε₁ near −3.5 and a small ε₂.", "From 5.19 eV to 5.38 eV, ε₁ is negative for one polarisation and positive for another. But to count as hyperbolic it has to be larger in size than ε₂ in both, and no such range is 0.05 eV wide. Within that stretch it comes nearest at 5.28 eV, where ε is 0.15 + 4.3i across c and −0.15 + 4.2i along c."]}, "run_times": {"this_property": ["r²SCAN single point with independent-particle optics (16 atoms, 216 k-points, 229 bands, k·p interpolation between the k-points): 5.3 min on 4 vCPUs (Intel Xeon)."]}}